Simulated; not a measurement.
{"material": "amorphous SiO₂/largely crystalline HfO₂ with an oxide layer of 50% Ga and 50% Sr", "family": "dipole layers between amorphous silica and largely crystalline hafnia", "design": {"dopant": "Sr", "codopant": "Ga", "share": 50}, "added_cations_1e14_per_cm2": {"Ga": 3.63, "Sr": 3.63}, "method": "Learned potentials made this structure. NEP89 quenched the two films, and PET-MAD relaxed them, and then, with every mass set to 25 u, melted the middle of the stack at 5000 K, held it at 3200 K for 4.5 ps, cooled it to 1400 K in 9 ps and then to 100 K, and relaxed it. r²SCAN at 500 eV (PAW, Γ point, dipole correction) then relaxed it for up to 12 steps, towards 0.12 eV/Å. Atoms tagged 0 stayed where the potentials put them, and those tagged 2 moved as one body. The undoped stacks' and crystalline oxides' values were calculated beforehand in the DFT code, with the same PAW files. A threshold shift is the vacuum step of a blank, which is the same stack with a layer of HfO₂, less this stack's.", "check_against_measurements": "This method missed its check: for six elements, differences between mean shifts were 0.32 V off, where 0.25 was allowed and predicting no change gives 0.44. That supports a large change's direction, and not its size. The other quantities are unchecked. No measured shift was compared for Ga. Measured with Sr alone, in other stacks: the most negative of five caps of unknown dose (Kirsch et al., Applied Physics Letters, 2008), whose shifts were 0.25 to 0.6 V in size (Sivasubramani et al., VLSI Symposium 2007).", "limits": "There is no silicon channel, gate metal or fixed charge, and the layer was put at the interface by hand. The potentials have no explicit long-range electrostatics. PET-MAD's energies favour large dipoles more than r²SCAN's do, so it probably exaggerates differences between layers. The slab's free faces can set its gap. The melt's height is fixed by an assumed volume for each oxide, which the added thickness mostly repeats.", "note": "This is one small glass. Its step scatters from glass to glass by 0.6 to 1.2 V, depending on the layer, so only the mean of many is a prediction. A state's shares are as the DFT code divides it among the atoms, and another division would give other shares.", "zero_of_the_shifts": "The blank only adds HfO₂ to HfO₂, which should shift nothing, yet its vacuum step lies 0.26 ± 0.05 V from that of the stack with no layer, for an unknown cause. So the zero of these shifts is unsure by about that much, and those from the blank were mostly more negative than the measured ones.", "threshold_shift_of_all_cells_V": {"mean": -0.615, "standard_error": 0.08, "cells": 128, "mean_from_the_stack_with_no_layer": -0.35}, "r2SCAN": {"vacuum_step_hafnia_less_silica_eV": -1.927, "slab_gap_eV": 2.85, "highest_filled_state_shares": {"O": 0.94, "Si": 0.04, "Hf": 0.0, "Sr": 0.02, "Ga": 0.0}, "lowest_empty_state_shares": {"O": 0.52, "Si": 0.02, "Hf": 0.14, "Sr": 0.02, "Ga": 0.31}, "threshold_shift_V": 0.338, "largest_force_left_eV_per_angstrom": 0.676, "dopants": {"Ga": {"effective_coordination_number": 3.72, "oxygen_bond_angstrom": 1.867, "share_of_its_oxygens_on_Si": 0.2, "share_of_its_oxygens_on_Hf": 0.8}, "Sr": {"effective_coordination_number": 5.13, "oxygen_bond_angstrom": 2.529, "share_of_its_oxygens_on_Si": 0.75, "share_of_its_oxygens_on_Hf": 0.25}}, "Si_O_Si_bridges": 43, "oxygens_on_one_Si": 10, "O_O_bonds": 0}, "structure_from_the_learned_potentials": {"cell_angstrom": [10.5, 10.5, 29.0], "elements": "O Si O O Si O O O O O O O Si Si O O Si Si O O Si O O O O O O Si Si O Si Si O Si Si Si O Si O O O Si Si O O O O O Si Si O O Si Si O O O O O O Si O O O O Si O O O O Si O O O O Hf O O Hf O O O O O O O Hf O O O O O O Hf O O O O Hf O O O Hf Hf O O Hf Hf O O O O O O O O Hf O Hf O Hf Hf O Hf O Hf O Hf O Hf Hf O Hf O O Hf O Hf Hf O O Hf O Hf Sr Sr Ga O Ga Ga Ga Sr O O O O O O O O Sr O", "tags": "111010100010011100000100100111111011000101011111000100100001010010110010122222112211112221212122112212111122211111121222122221212111212122211211111111111111111111", "positions_angstrom": [[2.193, 5.471, 10.079], [10.446, 9.508, 13.832], [10.409, 1.866, 11.261], [10.174, 3.996, 5.29], [10.416, 1.62, 15.034], [6.128, 1.006, 5.768], [5.561, 1.683, 10.212], [4.032, 7.667, 8.391], [0.287, 7.834, 7.606], [8.171, 8.088, 7.955], [4.45, 8.582, 13.397], [9.475, 1.37, 5.681], [5.433, 10.312, 6.662], [3.061, 4.209, 9.516], [9.954, 8.451, 9.97], [5.529, 0.286, 12.423], [9.619, 8.668, 8.356], [2.504, 10.096, 6.924], [2.319, 4.42, 5.668], [2.261, 8.677, 6.122], [0.765, 8.012, 6.061], [6.913, 6.796, 10.044], [1.303, 0.606, 6.551], [10.314, 9.224, 5.451], [0.809, 6.708, 11.902], [5.412, 8.695, 6.345], [7.575, 3.194, 5.592], [1.785, 5.451, 11.65], [5.127, 9.205, 12.097], [4.468, 4.355, 10.294], [6.934, 6.757, 11.678], [5.864, 1.81, 11.808], [10.189, 4.076, 9.862], [4.936, 7.294, 7.087], [4.618, 4.568, 11.873], [0.698, 3.066, 10.692], [6.409, 2.52, 7.894], [6.594, 1.3, 8.955], [6.242, 6.45, 7.534], [2.135, 2.918, 9.907], [8.523, 5.543, 8.514], [0.662, 8.128, 11.078], [10.264, 0.127, 6.335], [8.009, 1.0, 9.535], [0.959, 4.1, 11.997], [0.316, 9.178, 12.244], [5.647, 5.776, 12.232], [6.576, 8.352, 12.015], [9.132, 2.937, 5.998], [0.816, 5.0, 5.922], [6.099, 10.469, 8.145], [1.035, 8.704, 14.745], [6.217, 2.586, 6.269], [9.75, 4.507, 8.388], [2.078, 8.195, 10.337], [9.269, 3.171, 7.603], [0.504, 5.069, 7.52], [4.152, 6.164, 6.211], [0.719, 6.55, 5.358], [4.398, 9.154, 10.608], [3.755, 4.588, 6.441], [4.945, 3.083, 12.448], [2.544, 9.824, 8.516], [3.454, 4.271, 8.005], [8.905, 9.261, 14.126], [7.463, 6.754, 8.527], [7.358, 2.132, 12.246], [1.085, 2.75, 15.065], [3.888, 0.28, 6.521], [4.923, 3.544, 5.943], [3.326, 8.723, 9.453], [9.679, 10.195, 7.798], [9.187, 9.446, 18.175], [2.726, 2.464, 21.69], [0.001, 2.456, 21.885], [4.13, 7.705, 22.18], [2.759, 0.707, 23.641], [8.01, 0.707, 23.641], [7.549, 5.518, 16.647], [3.876, 9.687, 18.062], [10.494, 5.952, 21.889], [8.004, 4.206, 23.656], [0.953, 2.739, 17.913], [6.007, 2.678, 18.674], [6.228, 1.078, 16.387], [0.879, 5.994, 18.077], [9.377, 4.202, 22.18], [2.754, 4.204, 23.651], [0.32, 0.701, 23.7], [3.574, 7.941, 16.295], [2.718, 5.95, 21.693], [6.55, 5.21, 18.371], [7.968, 5.95, 21.695], [7.772, 6.129, 19.654], [7.977, 2.466, 21.695], [0.001, 9.45, 21.881], [6.588, 0.563, 19.762], [1.333, 7.754, 19.909], [1.468, 2.455, 23.272], [8.007, 7.703, 23.646], [3.481, 4.279, 16.216], [5.566, 7.71, 23.71], [4.935, 7.85, 17.941], [10.266, 0.686, 18.21], [8.671, 6.718, 17.927], [8.903, 4.197, 19.834], [4.13, 4.206, 22.18], [6.719, 2.458, 23.277], [5.247, 9.455, 21.888], [8.611, 1.922, 17.838], [9.118, 0.771, 20.057], [6.498, 7.651, 19.629], [3.848, 7.805, 19.929], [1.294, 4.244, 19.836], [6.35, 9.404, 17.85], [0.316, 7.704, 23.705], [4.771, 4.113, 17.81], [5.57, 0.706, 23.703], [9.382, 7.701, 22.177], [5.563, 4.206, 23.709], [7.643, 9.369, 19.504], [4.136, 0.708, 22.176], [2.755, 7.703, 23.647], [6.714, 5.955, 23.28], [5.252, 2.459, 21.887], [7.742, 2.312, 19.612], [5.244, 5.958, 21.894], [2.577, 9.504, 19.596], [2.725, 9.454, 21.692], [2.464, 5.96, 19.56], [10.401, 7.741, 18.5], [1.25, 9.171, 17.773], [1.467, 9.451, 23.272], [6.167, 7.037, 16.278], [7.977, 9.454, 21.693], [2.428, 2.482, 19.588], [0.313, 4.202, 23.706], [9.387, 0.702, 22.175], [6.717, 9.455, 23.274], [3.835, 0.777, 20.057], [1.315, 0.685, 19.543], [1.463, 5.95, 23.276], [9.116, 7.714, 20.123], [5.263, 0.738, 18.182], [4.249, 6.46, 14.565], [6.748, 9.44, 15.076], [2.058, 8.825, 16.167], [3.854, 4.1, 19.857], [2.19, 3.043, 16.45], [10.402, 4.318, 18.353], [7.581, 2.347, 16.254], [8.781, 0.218, 11.5], [6.466, 3.896, 16.162], [8.182, 6.108, 12.384], [9.19, 4.42, 16.922], [8.897, 2.252, 14.936], [3.202, 5.253, 12.501], [0.19, 0.633, 13.774], [3.97, 5.991, 18.164], [0.11, 0.631, 16.294], [8.926, 3.835, 12.631], [3.551, 2.253, 17.805]]}, "structure_after_r2SCAN": {"cell_angstrom": [10.5, 10.5, 29.0], "elements": "O Si O O Si O O O O O O O Si Si O O Si Si O O Si O O O O O O Si Si O Si Si O Si Si Si O Si O O O Si Si O O O O O Si Si O O Si Si O O O O O O Si O O O O Si O O O O Si O O O O Hf O O Hf O O O O O O O Hf O O O O O O Hf O O O O Hf O O O Hf Hf O O Hf Hf O O O O O O O O Hf O Hf O Hf Hf O Hf O Hf O Hf O Hf Hf O Hf O O Hf O Hf Hf O O Hf O Hf Sr Sr Ga O Ga Ga Ga Sr O O O O O O O O Sr O", "tags": "111010100010011100000100100111111011000101011111000100100001010010110010122222112211112221212122112212111122211111121222122221212111212122211211111111111111111111", "positions_angstrom": [[2.192, 5.437, 10.088], [10.929, 9.95, 13.614], [10.284, 1.947, 11.223], [10.174, 3.996, 5.29], [11.245, 2.187, 14.485], [6.128, 1.006, 5.768], [5.622, 1.644, 10.274], [4.032, 7.667, 8.391], [0.287, 7.834, 7.606], [8.171, 8.088, 7.955], [3.676, 8.637, 12.956], [9.475, 1.37, 5.681], [5.433, 10.312, 6.662], [3.02, 4.164, 9.505], [10.002, 8.466, 9.973], [5.274, 0.267, 12.513], [9.619, 8.668, 8.356], [2.504, 10.096, 6.924], [2.319, 4.42, 5.668], [2.261, 8.677, 6.122], [0.765, 8.012, 6.061], [6.95, 6.964, 10.063], [1.303, 0.606, 6.551], [10.314, 9.224, 5.451], [0.817, 6.729, 11.891], [5.412, 8.695, 6.345], [7.575, 3.194, 5.592], [1.798, 5.458, 11.666], [4.802, 9.253, 12.028], [4.411, 4.206, 10.319], [6.845, 6.846, 11.694], [5.83, 1.72, 11.885], [10.147, 4.139, 9.885], [4.936, 7.294, 7.087], [4.593, 4.5, 11.882], [0.659, 3.098, 10.682], [6.409, 2.52, 7.894], [6.594, 1.3, 8.955], [6.242, 6.45, 7.534], [2.05, 2.888, 9.844], [8.523, 5.543, 8.514], [0.77, 8.137, 11.038], [10.264, 0.127, 6.335], [8.021, 1.05, 9.511], [0.952, 4.107, 11.984], [0.628, 9.334, 12.092], [5.683, 5.69, 12.095], [6.216, 8.299, 12.232], [9.132, 2.937, 5.998], [0.816, 5.0, 5.922], [6.099, 10.469, 8.145], [1.264, 9.088, 14.721], [6.217, 2.586, 6.269], [9.75, 4.507, 8.388], [2.158, 8.077, 10.262], [9.269, 3.171, 7.603], [0.504, 5.069, 7.52], [4.152, 6.164, 6.211], [0.719, 6.55, 5.358], [4.452, 9.293, 10.426], [3.755, 4.588, 6.441], [5.0, 3.052, 12.504], [2.544, 9.824, 8.516], [3.454, 4.271, 8.005], [9.347, 9.945, 13.851], [7.463, 6.754, 8.527], [7.333, 1.809, 12.467], [1.999, 3.228, 14.48], [3.888, 0.28, 6.521], [4.923, 3.544, 5.943], [3.338, 8.731, 9.401], [9.679, 10.195, 7.798], [9.916, 10.306, 17.687], [3.378, 3.316, 21.146], [0.653, 3.307, 21.34], [4.783, 8.557, 21.636], [3.411, 1.559, 23.097], [8.662, 1.559, 23.097], [8.303, 6.366, 15.956], [4.642, 10.501, 17.58], [11.146, 6.804, 21.345], [8.656, 5.058, 23.111], [1.689, 3.545, 17.346], [6.703, 3.533, 18.176], [6.958, 1.949, 15.923], [1.625, 6.858, 17.488], [10.029, 5.054, 21.636], [3.406, 5.056, 23.106], [0.972, 1.552, 23.155], [4.347, 8.817, 15.741], [3.37, 6.802, 21.148], [7.276, 6.011, 17.722], [8.62, 6.802, 21.15], [8.485, 6.927, 19.043], [8.629, 3.318, 21.15], [0.653, 10.302, 21.337], [7.311, 1.397, 19.225], [1.985, 8.573, 19.387], [2.12, 3.307, 22.728], [8.659, 8.555, 23.101], [4.219, 4.998, 15.748], [6.218, 8.562, 23.166], [5.681, 8.666, 17.424], [10.964, 1.55, 17.73], [9.374, 7.559, 17.336], [9.562, 5.038, 19.329], [4.782, 5.058, 21.635], [7.371, 3.31, 22.733], [5.899, 10.307, 21.344], [9.339, 2.78, 17.313], [9.814, 1.655, 19.54], [7.184, 8.45, 19.063], [4.514, 8.623, 19.413], [1.969, 5.084, 19.257], [7.089, 10.234, 17.297], [0.968, 8.555, 23.16], [5.462, 4.962, 17.378], [6.222, 1.558, 23.158], [10.034, 8.553, 21.633], [6.215, 5.058, 23.164], [8.334, 10.176, 18.955], [4.788, 1.56, 21.632], [3.407, 8.555, 23.103], [7.366, 6.807, 22.736], [5.904, 3.311, 21.343], [8.45, 3.174, 19.079], [5.896, 6.81, 21.349], [3.276, 10.326, 19.044], [3.377, 10.306, 21.147], [3.123, 6.836, 19.019], [11.094, 8.589, 17.915], [2.05, 9.956, 17.279], [2.119, 10.302, 22.728], [6.822, 7.824, 15.793], [8.629, 10.305, 21.148], [3.106, 3.291, 19.053], [0.965, 5.054, 23.162], [10.039, 1.554, 21.63], [7.369, 10.307, 22.73], [4.521, 1.63, 19.532], [2.013, 1.521, 19.043], [2.115, 6.802, 22.732], [9.797, 8.525, 19.562], [5.978, 1.575, 17.684], [4.713, 6.906, 14.279], [7.205, 10.335, 14.656], [2.734, 9.481, 15.621], [4.539, 4.931, 19.307], [2.984, 3.676, 15.907], [11.182, 5.172, 17.72], [8.378, 3.141, 15.717], [8.912, 0.125, 11.343], [7.374, 4.691, 15.415], [8.103, 6.314, 12.462], [9.933, 5.255, 16.374], [9.723, 2.842, 14.404], [3.231, 5.257, 12.492], [1.019, 0.967, 13.438], [4.644, 6.837, 17.626], [0.87, 1.366, 15.863], [8.723, 3.871, 12.289], [4.258, 2.995, 17.294]]}, "run_times": ["melt and quench of 2 cells with the learned potential PET-MAD, 64 runs (162 atoms): 2,303 to 5,479 s each on 4 vCPUs (AMD EPYC, Intel Xeon).", "r²SCAN relaxation, 128 runs (162 atoms): 106 to 926 s each on 16 vCPUs (AMD EPYC, Intel Xeon).", "HSE06 single point, 4 runs (162 atoms): 407 to 569 s each on 16 vCPUs (AMD EPYC)."]}